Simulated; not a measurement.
{"material": "amorphous B₅₈Si₃₅Al₇ oxide", "family": "silicate glasses and oxynitrides", "design": {"base": "B", "second": "Si", "second_percent": 35, "third": "Al", "third_percent": 7, "fourth": null, "fourth_percent": 0, "nitrogen": 0}, "nominal_atomic_percent": {"Al": 2.62, "B": 21.68, "O": 62.62, "Si": 13.08}, "method": "One cell of this glass, which learned potentials quenched from the melt and DFT then relaxed. One cell's values scatter about the glass's. Springs kept the hot anions from pairing. So fast a quench leaves more disorder than a real glass has, and the composition may really crystallise or unmix. VASP then calculated the cells in r²SCAN+rVV10 at one k-point, without spin. A cell counts as relaxed if no force is over 0.15 eV/Å. A learned potential proposes how the ions follow a strain or a field, and directions in which it slides are pinned. That can leave one cell's modulus a fifth too high. The moduli are Voigt's averages, an upper bound. Neighbours are counted within 1.32 times the cation's usual distance to its three nearest anions, and their means are over the cations. The mean bond length averages each kind of bond's median. The formation energy is from the elements' crystals and molecules, whose runs had their own cutoff and k-meshes, with no correction. The electrons' responses are plain r²SCAN's. The spectrum is of independent electrons on a finer mesh, with the empty bands raised by HSE06's shift. Tauc's line is fitted where α is 30,000 to 200,000 per cm, and no gap is given where it ends well below the cells' lowest transitions. The index is at 633 nm, from ε∞ in a finite field, with that spectrum's dispersion.", "check_against_measurements": {"summary": "Against measurements on dense films and bulk glasses of oxides and oxynitrides, this method's mean error, and its root-mean-square error in a change, were: density 1% low and 5% (45 cases); Young's modulus 18% low and 21% (29 cases); index 1% high and 3% (34 cases); dielectric constant κ 3% low and 37% (76 cases); Tauc gap 13% low and 23% (31 cases, and 1 with no value). Over amorphous materials of all sorts, they were 1% high and 2% for 50 bond lengths, and 1% high and 13% for 53 coordination numbers. No formation energy or thermal conductivity was compared.", "properties": {"density": {"bar": "met", "least_change_taken_as_resolved": "12%"}, "Young's modulus": {"bar": "missed, with an error in a change of 21% (23% among films), against a bar of 11% and 64% for predicting no change", "least_change_taken_as_resolved": "26%"}, "refractive index": {"bar": "missed, with an error in a change of 4.1% among films, against a bar of 3.5% and 19% for predicting no change", "least_change_taken_as_resolved": "7%"}, "dielectric constant κ": {"bar": "missed, with an error in a change of 37% (45% among films), against a bar of 15% and 90% for predicting no change", "least_change_taken_as_resolved": "57%"}, "Tauc gap": {"bar": "missed, with an error in a change of 23%, against a bar of 9% and 39% for predicting no change", "least_change_taken_as_resolved": "26%"}, "mean bond length": {"bar": "missed, with an error in a change of 2.7% among films, against a bar of 2% and 22% for predicting no change", "least_change_taken_as_resolved": "4%"}, "mean coordination number": {"bar": "missed, with an error in a change of 13% (15% among films), against a bar of 10% and 69% for predicting no change", "least_change_taken_as_resolved": "17%"}}}, "atoms_in_the_cell": {"Al": 2, "B": 22, "O": 62, "Si": 13}, "density_g_per_cm3": 2.042, "youngs_modulus_gpa": 43.697, "mean_coordination": 3.405, "mean_bond_length_angstrom": 1.495, "formation_energy_ev_per_atom": -2.726, "static_dielectric_constant": 3.648, "refractive_index": 1.47, "tauc_gap_ev": 7.733, "bulk_modulus_gpa": 24.059, "shear_modulus_gpa": 18.248, "electronic_dielectric_constant": 2.139, "hse06_gap_between_levels_at_gamma_ev": 6.757, "failures": [], "structure_from_the_learned_potential": {"cubic_cell_side_angstrom": 11.054, "positions_angstrom": {"Al": [[5.636, 11.042, 2.615], [10.162, 2.211, 5.316]], "B": [[3.549, 1.703, 8.123], [2.282, 3.874, 8.175], [2.393, 7.597, 3.339], [4.999, 4.545, 0.319], [3.286, 6.107, 8.248], [0.186, 9.761, 2.74], [7.848, 1.684, 3.7], [10.182, 4.383, 2.697], [10.907, 0.072, 7.213], [1.742, 3.021, 4.519], [5.298, 2.868, 6.811], [5.395, 8.438, 5.159], [1.174, 5.729, 2.333], [6.446, 9.685, 9.425], [7.718, 4.081, 3.465], [4.903, 2.274, 1.475], [6.816, 6.257, 10.984], [0.134, 2.815, 0.868], [8.932, 6.887, 6.448], [3.754, 4.256, 5.361], [3.467, 1.622, 3.402], [2.551, 5.211, 0.522]], "O": [[10.196, 5.565, 9.836], [5.933, 7.454, 4.391], [3.894, 5.337, 0.429], [9.155, 6.775, 7.78], [10.526, 8.745, 3.273], [1.054, 10.562, 7.616], [3.911, 0.208, 3.372], [4.836, 2.03, 7.797], [4.438, 3.157, 5.767], [4.235, 5.525, 5.566], [3.193, 8.699, 3.067], [1.919, 4.777, 1.681], [1.105, 11.039, 10.175], [3.304, 0.49, 8.678], [6.806, 5.06, 3.739], [2.655, 9.121, 9.188], [10.35, 3.423, 1.757], [5.332, 9.132, 8.832], [9.767, 10.756, 7.914], [4.018, 6.859, 9.099], [9.034, 4.411, 3.434], [2.534, 10.747, 1.299], [2.512, 4.133, 4.8], [9.822, 7.588, 5.66], [6.692, 9.554, 10.759], [2.477, 2.551, 7.953], [0.001, 10.154, 1.443], [1.735, 5.539, 10.525], [3.35, 4.728, 8.318], [9.152, 3.231, 6.307], [5.805, 9.419, 2.162], [0.681, 1.61, 1.2], [6.475, 7.183, 0.876], [7.788, 6.531, 10.062], [7.649, 0.327, 6.329], [4.332, 8.488, 0.103], [4.085, 2.509, 2.605], [2.407, 1.835, 4.17], [6.926, 0.518, 3.795], [7.334, 10.347, 8.669], [1.229, 10.295, 3.493], [8.202, 4.405, 8.516], [7.781, 6.363, 5.893], [8.17, 1.816, 8.352], [6.573, 3.295, 6.784], [1.704, 7.011, 2.331], [6.215, 5.031, 10.995], [11.018, 5.468, 2.866], [0.337, 3.314, 10.675], [0.996, 4.32, 8.365], [8.386, 7.22, 3.485], [8.514, 9.58, 4.62], [7.221, 2.812, 3.281], [10.871, 0.908, 6.187], [4.921, 3.198, 0.492], [5.907, 9.711, 5.195], [9.075, 1.494, 4.098], [5.601, 1.142, 1.366], [2.295, 7.085, 4.589], [4.287, 8.185, 5.895], [0.421, 3.078, 4.56], [2.587, 6.691, 7.212]], "Si": [[2.005, 10.576, 8.896], [7.309, 10.496, 5.062], [8.265, 0.287, 7.854], [8.801, 5.797, 9.024], [1.06, 0.121, 0.708], [0.49, 4.705, 9.857], [7.223, 6.495, 4.358], [8.059, 3.185, 7.465], [4.054, 8.421, 9.556], [2.698, 10.205, 2.817], [3.34, 6.868, 5.797], [9.365, 8.259, 4.246], [5.823, 8.662, 0.755]]}}, "structure_relaxed_by_dft": {"cubic_cell_side_angstrom": 11.028, "positions_angstrom": {"Al": [[5.62, 11.003, 2.627], [10.141, 2.193, 5.288]], "B": [[3.55, 1.673, 8.067], [2.275, 3.841, 8.147], [2.383, 7.587, 3.343], [4.998, 4.516, 0.301], [3.279, 6.075, 8.246], [0.179, 9.747, 2.722], [7.828, 1.677, 3.686], [10.159, 4.374, 2.718], [10.893, 0.06, 7.182], [1.718, 3.032, 4.486], [5.297, 2.858, 6.755], [5.357, 8.428, 5.172], [1.176, 5.71, 2.344], [6.44, 9.662, 9.424], [7.685, 4.077, 3.46], [4.9, 2.251, 1.452], [6.812, 6.239, 10.967], [0.133, 2.821, 0.873], [8.923, 6.875, 6.422], [3.742, 4.264, 5.329], [3.462, 1.635, 3.39], [2.547, 5.188, 0.519]], "O": [[10.168, 5.554, 9.808], [5.896, 7.445, 4.402], [3.89, 5.3, 0.417], [9.145, 6.778, 7.756], [10.487, 8.731, 3.241], [1.051, 10.495, 7.591], [3.909, 0.216, 3.388], [4.834, 2.0, 7.724], [4.441, 3.161, 5.709], [4.207, 5.533, 5.56], [3.192, 8.687, 3.076], [1.913, 4.758, 1.679], [1.129, 0.01, 10.144], [3.308, 0.462, 8.63], [6.767, 5.057, 3.717], [2.647, 9.079, 9.188], [10.329, 3.43, 1.762], [5.328, 9.107, 8.826], [9.744, 10.74, 7.883], [4.03, 6.828, 9.082], [9.001, 4.407, 3.442], [2.545, 10.739, 1.31], [2.49, 4.139, 4.784], [9.813, 7.572, 5.629], [6.687, 9.517, 10.759], [2.471, 2.52, 7.905], [0.008, 10.152, 1.426], [1.727, 5.527, 10.497], [3.344, 4.694, 8.308], [9.14, 3.204, 6.29], [5.788, 9.379, 2.191], [0.716, 1.631, 1.209], [6.478, 7.15, 0.906], [7.764, 6.537, 10.029], [7.625, 0.343, 6.325], [4.332, 8.448, 0.121], [4.083, 2.51, 2.584], [2.384, 1.847, 4.133], [6.906, 0.514, 3.793], [7.328, 10.335, 8.676], [1.221, 10.274, 3.489], [8.179, 4.415, 8.481], [7.767, 6.346, 5.874], [8.146, 1.829, 8.348], [6.566, 3.3, 6.744], [1.718, 6.99, 2.327], [6.215, 5.012, 10.969], [11.003, 5.455, 2.9], [0.326, 3.307, 10.644], [0.99, 4.293, 8.339], [8.346, 7.213, 3.465], [8.488, 9.56, 4.624], [7.187, 2.803, 3.277], [10.869, 0.9, 6.155], [4.92, 3.165, 0.461], [5.88, 9.7, 5.204], [9.059, 1.485, 4.071], [5.586, 1.108, 1.362], [2.255, 7.095, 4.601], [4.251, 8.179, 5.915], [0.395, 3.086, 4.521], [2.554, 6.659, 7.225]], "Si": [[2.008, 10.532, 8.866], [7.283, 10.478, 5.064], [8.242, 0.3, 7.849], [8.781, 5.804, 8.998], [1.076, 0.145, 0.703], [0.485, 4.695, 9.826], [7.186, 6.489, 4.347], [8.043, 3.188, 7.442], [4.054, 8.387, 9.546], [2.697, 10.192, 2.83], [3.294, 6.867, 5.809], [9.338, 8.243, 4.221], [5.82, 8.623, 0.783]]}}, "run_times": ["melt and quench on the learned potential PET-MAD-S 1.6 (with VASP's single points, to correct its pressure), 6 runs (99 atoms): 4,042 to 4,708 s each on 4 vCPUs (AMD EPYC).", "r²SCAN+rVV10 relaxation in VASP, 6 runs (99 atoms): 222 to 1,326 s each on 16 vCPUs (AMD EPYC, Intel Xeon).", "r²SCAN response to a field in VASP, 4 runs (99 atoms): 1,326 to 1,464 s each on 16 vCPUs (AMD EPYC).", "r²SCAN+rVV10 force constants in VASP, 4 runs (99 atoms): 348 to 759 s each on 16 vCPUs (AMD EPYC, Intel Xeon).", "r²SCAN+rVV10 elastic constants in VASP, 6 runs (99 atoms): 585 to 1,079 s each on 16 vCPUs (AMD EPYC, Intel Xeon).", "HSE06 levels in VASP, 4 runs (99 atoms): 91 to 177 s each on 16 vCPUs (AMD EPYC, Intel Xeon).", "r²SCAN optical spectrum in VASP, 4 runs (99 atoms): 394 to 546 s each on 16 vCPUs (AMD EPYC).", "r²SCAN response to a field in VASP (again, by damped steps, as the Born charges had missed their sum rule) (99 atoms): 2,325 s on 16 vCPUs (AMD EPYC)."]}